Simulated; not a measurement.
{"property": "adsorption energy", "adsorbate": "SiMeCl3", "adsorbate_name": "trichloro(methyl)silane", "adsorbate_formula": "CH3Cl3Si", "surface": "bare NiAl(110)", "series": ["Adsorption of the methylchlorosilanes on bare NiAl(110), changing the number of Cl", "Adsorption of SiMeCl3 on bare silicides and aluminides, changing the compound"], "definition": "The energy of the slab with one adsorbate, less those of the relaxed clean slab and the free adsorbate, so that a negative one means binding. It has no zero-point, thermal or spin–orbit term.", "method": "Plane-wave PAW DFT in our DFT code, with a dipole correction and Gaussian smearing of 0.2 eV, extrapolated to none. r²SCAN+rVV10 relaxed the slabs at a cutoff of 570 eV with a shifted 2×2 mesh, and their energies are single points with a Γ-centred 3×3 mesh. rev-vdW-DF2 and vdW-DF2 each relaxed the lowest structure and its references again, with no search of its own (so a looser form may be lower in it) and with the slab scaled to its own lattice, at 510 eV (570 for vdW-DF2). VASP 6.6.1 repeated the main single points at 600 eV, from two starts of the spins and with a free moment. Its slabs had real-space projectors, and each of their starts began with a rough run in RPBE. The free adsorbate is in a box, at Γ with 0.01 eV of smearing. Our DFT code's cutoffs are the middle of a smooth edge, and its single points have its search for lower electronic states. The slab's runs have no spin.", "slab": "The slab was cut from the bulk crystal, with 4 atomic layers. The lowest 2 are held at the bulk's places. Its cell has 32 Ni and 32 Al, and one adsorbate on one side, which is 1.08 per nm².", "search": "The learned potential PET-MAD with D3 and another learned potential proposed poses from 240 starts and 48 further moves. DFT took a few steps in 12 trials, and went on to relax 7. The search was for the whole molecule, and didn't look for its reactions, whose products may lie much lower. Starts were put in contact, so a barrier may lie between the gas and a structure here.", "known_errors": "Against 16 measured energies of NH₃ and small organic molecules on Cu, Ag, Au and Pt, r²SCAN+rVV10 failed our check. It missed them by 0.22 eV on average (31% of their mean), always binding too strongly, and changes between like cases by 0.22 eV (42%). The other methods' errors in the energies were 11% in rev-vdW-DF2, 34% in vdW-DF2 and 55% in RPBE (4 cases). None of those adsorbates had Cl or Si. Against the RPA on its own structures, on Cu, Ru, Mo and TiN, r²SCAN+rVV10 bound molecules more strongly by 0.42 eV on average (44%, in 38 cases), and atoms and radicals by 0.45 eV (12%, in 17). rev-vdW-DF2 did so by 21% and 13%. In 70 random cases, two searches that were at least as thorough as this one differed by over 0.05 eV in five (by up to 1.2 eV, or about 50%), and in a sixth only one of them found a minimum with the molecule whole. So a lower structure is missed in a few per cent or more. In 25 cases, 1.3 to 2 times the area moved the energy by 0.02 eV on average (1%), and 0.19 at most. On ten metallic faces two more held layers moved CO's and O's energies by 0.06 eV on average (2%), and by 0.13 at most.", "adsorption_energy_eV": {"r²SCAN+rVV10": -0.4, "rev-vdW-DF2": -0.38, "vdW-DF2": -0.36, "r²SCAN+rVV10 in VASP": -0.41}, "agreement": "The 3 functionals agree on the sign. They span 0.04 eV, or 10% of r²SCAN+rVV10's value.", "lower_product_from_another_start": {"about": "So in r²SCAN+rVV10 the whole adsorbate is at best metastable. The barrier to this wasn't calculated and may be high, and other products may lie lower.", "binding": "It is split into CH3Cl2Si (bonded to the surface's Ni) and Cl (bonded to the surface's Al and Ni). Within the adsorbate 1 Si–Cl bond opened.", "energy_from_the_same_zero_eV": {"r²SCAN+rVV10": -1.41, "rev-vdW-DF2": -1.31, "vdW-DF2": -0.66}}, "in_r²SCAN+rVV10": {"geometry": {"about": "A bond here is a distance within 0.4 Å of the sum of two covalent radii, or 0.3 Å with H.", "binding": "No atom of it is within bonding distance of the surface, and it has no ordinary hydrogen bond.", "pair_that_comes_nearest_to_a_bond_ang": {"adsorbate Cl to surface Al": 3.52}, "height_of_its_lowest_Cl_over_the_outermost_Al_and_Ni_ang": 3.6, "its_most_changed_bonds_free_and_adsorbed_ang": {"Si–Cl": [[2.039, 2.047], [2.04, 2.048], [2.04, 2.037]], "Si–C": [[1.838, 1.833]], "C–H": [[1.091, 1.094], [1.091, 1.091], [1.091, 1.091]]}, "largest_move_in_the_slab_but_for_H_ang": {"Al": 0.01}, "shortest_distance_to_its_periodic_images_ang": 5.85}, "parts_of_the_energy_eV": {"straining_the_slab": 0.0, "straining_the_adsorbate": 0.0, "between_its_periodic_images_without_the_slab": -0.01, "joining_the_two_in_those_shapes": -0.39}, "rVV10's_term_within_the_whole_eV": -0.29, "bader_charges_e": {"net_on_the_adsorbate's_atoms": -0.05}, "dipole_of_the_free_adsorbate_debye": 1.95, "work_function_clean_and_covered_eV": [4.87, 4.78], "structure": {"about": "In Å, from the slab's nearest atom, with z along the outward normal.", "cell_ang": [[11.43, 0.0, 0.0], [-5.715, 8.082, 0.0], [0.0, 0.0, 27.0]], "adsorbate": ["Si 0.01 1.44 4.45", "C 0.01 -0.33 3.97", "H 0.01 -0.41 2.88", "H -0.88 -0.83 4.36", "H 0.90 -0.83 4.36", "Cl 1.66 2.39 3.70", "Cl 0.01 1.68 6.47", "Cl -1.64 2.39 3.69"], "nearest_atoms_of_the_slab": ["Ni 0.00 0.00 0.00", "Al 1.43 -2.02 0.19", "Al -1.43 -2.02 0.19", "Al -1.43 2.02 0.20", "Al 1.43 2.02 0.20", "Ni 2.86 0.00 0.00", "Ni -2.85 0.00 0.00", "Ni 2.86 4.04 0.00", "Ni -2.86 4.04 0.00", "Ni 0.00 4.04 -0.01"]}}, "as_the_other_functionals_relaxed_it": {"rev-vdW-DF2": {"lattice_longer_by_percent": 0.8, "distance_from_its_Cl_to_Al_ang": 3.5}, "vdW-DF2": {"lattice_longer_by_percent": 2.8, "distance_from_its_Cl_to_Al_ang": 3.8}}, "orbital_levels_from_the_vacuum_eV": {"about": "An empty level within 1.2 eV of the vacuum is left out.", "r²SCAN+rVV10": {"free_adsorbate": {"highest_filled": -8.11}}}, "runs_below": "They are those on the slab with its adsorbate, and any that ran out of memory. The references' had like inputs, and are left out with their warnings. The first steps were stopped after six on purpose, which our DFT code can call a failure.", "run_times": ["relaxations with a learned potential, and not DFT (72 atoms): 19 s on one shared H100.", "search for poses with the learned potential PET-MAD-S 1.6.0 and D3 (72 atoms): 744 s on 16 vCPUs (AMD EPYC).", "r²SCAN+rVV10 first steps from several poses in our DFT code, 4 runs (72 atoms): 205 to 934 s each on 8 vCPUs (AMD EPYC, Intel Xeon).", "r²SCAN+rVV10 relaxation in our DFT code, 6 runs (72 atoms): 54 to 510 s each on 8 vCPUs (AMD EPYC, Intel Xeon).", "r²SCAN+rVV10 single point in our DFT code, 5 runs (72 atoms): 295 to 665 s each on 8 vCPUs (AMD EPYC, Intel Xeon).", "rev-vdW-DF2 relaxation in our DFT code, 2 runs (72 atoms): 227 to 343 s each on 8 vCPUs (AMD EPYC, Intel Xeon).", "rev-vdW-DF2 single point in our DFT code, 2 runs (72 atoms): 63 to 118 s each on 8 vCPUs (AMD EPYC, Intel Xeon).", "vdW-DF2 relaxation in our DFT code, 2 runs (72 atoms): 243 to 479 s each on 8 vCPUs (AMD EPYC).", "vdW-DF2 single point in our DFT code, 2 runs (72 atoms): 80 to 92 s each on 8 vCPUs (AMD EPYC)."]}